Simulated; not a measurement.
{"formula": "Mg", "space_group": "P6_3/mmc", "property": "Bader charges", "method": {"name": "r²SCAN, with Bader's analysis of the density", "program": "our DFT code", "known_error": "In our tests on over 100 crystals, our DFT code's and VASP's mean charges of an element differed by 0.01 e in the median, and by about 0.3 e at most, in perchlorates, where our DFT code's match a calculation with all the electrons."}, "notes": ["A Bader charge is not an oxidation state: in a salt it's usually smaller, and in an alloy it also counts how the atoms share the space.", "Our own script averages the atoms' charges, and gives any maximum of the density on a bond between two like atoms of a non-metal or metalloid to those atoms.", "Electrons between the atoms, as in an electride, count as an atom's unless the density has a maximum there."], "caution": "Some of these results are doubtful; see the notes after them.", "structure": {"cell": {"a": 3.18, "c": 5.156}, "sites": [["Mg", "2c", "1/3", "2/3", 0.25]], "relaxed_in": "r²SCAN", "starting_structure": "a measured one from the Crystallography Open Database"}, "values": {"mean_charges_e": {"Mg": null}, "mean_basin_volumes_Å3": {"Mg": 17.9}, "electrons_outside_the_atoms_per_formula_unit": null}, "ground_state": {"method": "r²SCAN", "program": "our DFT code", "energy_above_hull_meV_per_atom": 0, "magnetic_order": "none"}, "notes_on_the_results": {"notes": ["The density has maxima away from the nuclei, whose 0.46 electrons per formula unit belong to no atom.", "Some are so faint that a small change of the density could remove them. Mg has +0.46 e with them and about +0.00 without, so its charge is not settled.", "The basins leave out 20% of the cell, where the density is under 0.001 electrons per bohr³ or belongs to no atom."]}, "run_times": {"this_property": ["Our DFT code, r²SCAN single point with Bader charges (2 atoms, 5,733 k-points): 4 s on 4 vCPUs (AMD EPYC)."]}}